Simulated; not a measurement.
{"formula": "Ca8Cu2Au", "space_group": "Cm", "property": "relaxed structure and formation energy", "method": {"name": "r²SCAN", "program": "dft", "known_error": "On alloys and other crystals with few anions or none in our tests, it missed measured formation enthalpies by 0.05 eV per atom and volumes by 1.5% on average. Its competing phases and elements may have used any of our builds. Put on one zero, their energies agreed within 0.13 meV per atom in nine of ten, but about one magnetic run in fifty ended in another state."}, "notes": ["A learned potential took the relaxation's first steps, and DFT finished it. No distortion of lower symmetry was looked for, except any that an order of spins or orbitals brings, so the crystal may be unstable against one.", "The values with spin–orbit coupling rest on a further run, with no atom moved. All the others leave it out.", "The hull is built from a list of measured and predicted phases of these elements, in the same method. Most of those were relaxed by a learned potential and then loosely by DFT, which in a few left the potential's cell as it was.", "In our tests the cohesive energies of 22 transition metals missed by 0.4 eV per atom on average, and a compound carries its elements' errors in proportion.", "The states at the Fermi level are averaged over about 0.1 eV.", "A label such as Ca1 counts that element's sites, in the structure's order.", "The formation energy is relative to fcc Ca, fcc Cu and fcc Au.", "Our list of phases has no other structure of this formula, so none was compared."], "structure": {"cell": {"a": 8.835, "b": 13.129, "c": 6.468, "beta": 108.35}, "sites": [["Ca", "2a", 0, 0, 0], ["Ca", "2a", 0.2845, 0, 0.6214], ["Ca", "4b", 0.1342, 0.2899, 0.7936], ["Ca", "4b", 0.3467, 0.3689, 0.396], ["Ca", "4b", 0.4298, 0.1343, 0.1898], ["Cu", "4b", 0.1477, 0.1859, 0.3278], ["Au", "2a", 0.6399, 0, 1.0073]], "relaxed_in": "r²SCAN", "before_relaxation": {"source": "a calculated one from the Alexandria database", "space_group": "Cm", "cell": {"a": 8.92, "b": 13.362, "c": 6.305, "beta": 108.32}, "sites": [["Ca", "2a", 0, 0, 0], ["Ca", "2a", 0.2783, 0, 0.6244], ["Ca", "4b", 0.1337, 0.2855, 0.8026], ["Ca", "4b", 0.345, 0.3695, 0.3994], ["Ca", "4b", 0.4294, 0.1322, 0.199], ["Cu", "4b", 0.1436, 0.1881, 0.3233], ["Au", "2a", 0.6382, 0, 0.9992]]}}, "values": {"formation_energy_eV_per_atom": -0.132, "energy_above_hull_meV_per_atom": 96, "cohesive_energy_eV_per_atom": 2.67, "band_gap_eV": 0.0, "states_at_fermi_level_per_eV_per_atom": 0.83, "unenhanced_sommerfeld_coefficient_mJ_per_K2_per_mol_of_atoms": 1.96, "density_g_per_cm3": 3.01, "volume_Å3_per_atom": 32.37, "magnetic_order": "none", "formation_energy_with_spin_orbit_eV_per_atom": -0.137, "band_gap_with_spin_orbit_eV": 0.0, "states_at_fermi_level_with_spin_orbit_per_eV_per_atom": 0.81, "dimensions_of_bonding": 3, "is_polar": true, "nearest_neighbours_Å": {"Ca–Cu": 2.92, "Ca–Au": 3.05}, "neighbours": {"Ca1 and Ca2": "1 Au at 3.20 to 3.34 Å, 2 Cu at 3.09 to 3.23 Å and 10 Ca at 3.68 to 4.14 Å", "Ca3": "1 Au at 3.08 Å, 2 Cu at 3.34 and 3.68 Å and 8 Ca at 3.65 to 4.14 Å", "Ca4 and Ca5": "2 Cu at 2.92 to 3.00 Å, 1 Au at 3.05 to 3.12 Å and 9 Ca at 3.44 to 4.09 Å", "Cu": "8 Ca at 2.92 to 3.68 Å", "Au": "8 Ca at 3.05 to 3.34 Å"}, "lowest_mixture_of_other_formulas": [{"formula": "Ca2Cu", "space_group": "Pnma", "share_of_atoms": 0.545, "formation_energy_eV_per_atom": -0.084, "structure_is_from": "the Materials Project"}, {"formula": "Ca5Au2", "space_group": "C2/c", "share_of_atoms": 0.318, "formation_energy_eV_per_atom": -0.573, "structure_is_from": "the Materials Project"}, {"formula": "Ca", "share_of_atoms": 0.136}], "energy_above_that_mixture_meV_per_atom": 96}, "notes_on_the_results": {"notes": ["No lower state came from starting with parallel or opposed spins. The relaxation ended with a net 0.32 μB in its cell of 11 atoms, which counts as only a trace, so the final run had no spin."]}, "run_times": {"relaxation_and_ground_state": ["The learned potential PET-MAD, first guess at the structure, which DFT may not use (11 atoms): 12 s on 4 vCPUs (AMD EPYC).", "r²SCAN single point, 2 runs (11 atoms): 21 s (96 k-points, light settings) and 43 s (24 k-points, spin-polarised) on 4 vCPUs (AMD EPYC).", "r²SCAN single point, 11 runs (11 atoms): from 19 s to 62 s (both of those: 96 k-points, spin-polarised, light settings) on 16 vCPUs (AMD EPYC), summing to 7.2 min.", "r²SCAN relaxation (11 atoms, 120 k-points, spin-polarised, 4 steps): 92 s on 16 vCPUs (AMD EPYC).", "r²SCAN single point with band energies (11 atoms, 150 k-points, bands at 205 k-points): 45 s on 16 vCPUs (Intel Xeon).", "r²SCAN single point with density of states (11 atoms, 75 k-points, 600-point k-mesh for the density of states): 36 s on 16 vCPUs (Intel Xeon).", "r²SCAN+SOC single point with density of states (11 atoms, 75 k-points, 600-point k-mesh for the density of states): 2.3 min on 16 vCPUs (AMD EPYC).", "Together these used 3.4 vCPU-hours."]}}